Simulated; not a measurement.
{"formula": "Ba2YGaTe5", "space_group": "Cmc2_1", "property": "each d shell's own U and V, and the gap and moments with them", "method": {"name": "linear response for U and V, starting from the crystal as relaxed in r²SCAN+rVV10", "program": "dft", "settings": {"element": "Y"}, "run_in": "PBEsol+U+V", "as_run": ["The DFT code calculated U and V by linear response in PBEsol, without spin and with no atom moved, and repeated that until they were self-consistent."], "by_quantity": ["band gap: PBEsol with its own U and V"], "in_general": "U, the repulsion within a d shell, and V, that with the ligands' p shells, come from their occupations' response to shifted levels, self-consistently in PBEsol, on the ground state's structure and magnetic order. A U belongs to its functional and orbitals, here the 2+ ions'. Gaps missed measured ones by 0.7 eV on average. A 3d oxide's valence top can be falsely O p, as in LiCoO₂. The DFT code calculates the states, their responses and each U and V. Our own scripts take means, gaps and orbitals' shares from its outputs, and the middle of any V that it gives only as a range.", "caveats": ["U and V are calculated, but the orbitals on which they act were chosen here partly for giving gaps nearer to some measured ones, perhaps including this crystal's."]}, "notes": ["The DFT code calculated U and V by linear response in PBEsol, without spin and with no atom moved, and repeated that until they were self-consistent."], "values": {"mean_U_by_linear_response_in_eV": 2.58, "mean_V_to_the_ligands_by_linear_response_in_eV": 0.3, "band_gap_by_PBEsol+U+V_in_eV": 0.4, "largest_moment_of_an_atom_by_PBEsol+U+V_in_μB": 0, "d_share_of_the_valence-band_top_by_PBEsol+U+V_in_%": 2}, "structure": {"cell": {"a": 4.467, "b": 20.16, "c": 14.149}, "sites": [["Ba", "4a", 0, 0.1215, 0], ["Ba", "4a", 0, 0.1268, 0.3612], ["Y", "4a", 0, 0.204, 0.6625], ["Ga", "4a", 0, 0.4405, 0.2609], ["Te", "4a", 0, 0.0439, 0.653], ["Te", "4a", 0, 0.2969, 0.0175], ["Te", "4a", 0, 0.3126, 0.3168], ["Te", "4a", 0, 0.3518, 0.6795], ["Te", "4a", 0, 0.4984, 0.9207]], "relaxed_in": "r²SCAN+rVV10", "starting_structure": "a measured one from the Crystallography Open Database"}, "notes_on_the_results": {"notes": ["U: Y 2.58 eV. V: Y–Te 0.38 eV at 2.99 Å and 0.18 eV at 3.23 Å, with 0.25 to 0.36 eV at lengths between.", "Raising the d levels of one Y atom drives electrons out of its shell at 0.345 per eV with the potential held, and at 0.186 once the other electrons have responded. U is roughly the difference of those two rates' reciprocals.", "Occupations of the natural d orbitals, out of 1: Y, 1.31 electrons, 0.22 × 2, 0.07 × 3 of each spin.", "Band gap: U and V give 0.40 eV, the same U alone gives 0.39 eV, and plain PBEsol gives 0.38 eV.", "Within 0.3 eV of the k-mesh's band edges, the valence band is 94% Te p, and the conduction band 41% Te p and 58% other orbitals. Here d is counted on the 2+ ions' orbitals, and the other orbitals are all the rest, such as s bands and the other cations' empty shells."]}, "run_times": {"this_calculation": ["PBEsol+U+V self-consistent Hubbard parameters by DFPT with ground states and bands (18 atoms, 3 k-points, 3-point q-mesh): 5.9 min on 32 vCPUs (Intel Xeon)."]}}